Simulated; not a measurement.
{"formula": "Ga2SnSe4", "space_group": "Cccm", "property": "infrared spectrum", "method": {"name": "r²SCAN+rVV10, from the harmonic vibrations at Γ and the Born charges, with the response to a field in r²SCAN", "program": "dft", "known_error": "In our tests of r²SCAN on 200 measured infrared and Raman lines of 41 crystals, half of the frequencies were within 1.6% and nine in ten within 7%, soft ones worst, but no intensity was compared with a measurement."}, "notes": ["By symmetry, the optical modes are 5Ag + 6B1g + 5B2g + 5B3g, seen in Raman spectra alone; 3B1u + 6B2u + 6B3u, seen in infrared spectra alone; and 3Au, seen in neither.", "Only a few kinds of bond are examined in naming a mode's motion, so it may also stretch others.", "The lines are at their harmonic, transverse frequencies, and a negative one is imaginary. Stability away from Γ wasn't calculated. Intensities are areas, averaged over directions and for a mole of the formula as it's written. A relative one has the largest as 100, and is null where symmetry forbids the line. Brackets give the direction of the field that is absorbed. Only the main shares of the kinetic energy are given.", "The values leave out spin–orbit coupling.", "The remaining notes are on the crystal's structure and ground state.", "The gap in r²SCAN+rVV10 is typically 20 to 30% too narrow, by our tests."], "caution": "Some of these results are doubtful; see the notes after them.", "structure": {"cell": {"a": 6.26, "b": 10.628, "c": 10.673}, "sites": [["Ga", "8l", 0.0017, 0.2622, 0], ["Sn", "4a", 0, 0, 0.25], ["Se", "8k", 0.25, 0.25, 0.1736], ["Se", "8l", 0.2325, 0.9227, 0]], "relaxed_in": "r²SCAN+rVV10", "starting_structure": "a calculated one from the Alexandria database"}, "values": {"infrared_active_lines": 15, "strongest_line_cm-1": null, "as_calculated_for_the_unstable_structure": {"strongest_line_cm-1": 211, "its_intensity_km_per_mol": 444, "total_intensity_km_per_mol": 2384, "highest_polar_longitudinal_frequency_cm-1": 278, "lines": [{"frequency_cm-1": -48, "symmetry": "B2g", "relative_intensity": null, "raman_active": true, "kinetic_energy": "Sn 93%"}, {"frequency_cm-1": -37, "symmetry": "B2u (∥ b)", "relative_intensity": 91, "raman_active": false, "kinetic_energy": "Sn 71%, Se 22%"}, {"frequency_cm-1": -37, "symmetry": "B3g", "relative_intensity": null, "raman_active": true, "kinetic_energy": "Sn 92%"}, {"frequency_cm-1": 2, "symmetry": "B3u (∥ a)", "relative_intensity": 18, "raman_active": false, "kinetic_energy": "Se 40%, Sn 34%, Ga 26%"}, {"frequency_cm-1": 28, "symmetry": "B1u (∥ c)", "relative_intensity": 79, "raman_active": false, "kinetic_energy": "Sn 79%, Se 15%"}, {"frequency_cm-1": 53, "symmetry": "B3u (∥ a)", "relative_intensity": 5, "raman_active": false, "kinetic_energy": "Se 45%, Sn 43%"}, {"frequency_cm-1": 58, "symmetry": "B2u (∥ b)", "relative_intensity": 6, "raman_active": false, "kinetic_energy": "Se 60%, Ga 33%"}, {"frequency_cm-1": 62, "symmetry": "B3g", "relative_intensity": null, "raman_active": true, "kinetic_energy": "Se 83%"}, {"frequency_cm-1": 76, "symmetry": "Au", "relative_intensity": null, "raman_active": false, "kinetic_energy": "Se 57%, Ga 43%"}, {"frequency_cm-1": 78, "symmetry": "B2g", "relative_intensity": null, "raman_active": true, "kinetic_energy": "Se 82%, Ga 16%"}, {"frequency_cm-1": 79, "symmetry": "B3g", "relative_intensity": null, "raman_active": true, "kinetic_energy": "Se 69%, Ga 31%"}, {"frequency_cm-1": 89, "symmetry": "B1g", "relative_intensity": null, "raman_active": true, "kinetic_energy": "Ga 54%, Se 44%"}, {"frequency_cm-1": 92, "symmetry": "B2g", "relative_intensity": null, "raman_active": true, "kinetic_energy": "Se 64%, Ga 31%"}, {"frequency_cm-1": 94, "symmetry": "Ag", "relative_intensity": null, "raman_active": true, "kinetic_energy": "Ga 57%, Se 43%"}, {"frequency_cm-1": 98, "symmetry": "B1g", "relative_intensity": null, "raman_active": true, "kinetic_energy": "Sn 96%"}, {"frequency_cm-1": 103, "symmetry": "B2g", "relative_intensity": null, "raman_active": true, "kinetic_energy": "Se 97%"}, {"frequency_cm-1": 110, "symmetry": "B3g", "relative_intensity": null, "raman_active": true, "kinetic_energy": "Se 94%"}, {"frequency_cm-1": 115, "symmetry": "B2u (∥ b)", "relative_intensity": 22, "raman_active": false, "kinetic_energy": "Se 83%, Ga 17%"}, {"frequency_cm-1": 116, "symmetry": "B1u (∥ c)", "relative_intensity": 29, "raman_active": false, "kinetic_energy": "Se 85%"}, {"frequency_cm-1": 116, "symmetry": "B3u (∥ a)", "relative_intensity": 6, "raman_active": false, "kinetic_energy": "Se 86%"}, {"frequency_cm-1": 119, "symmetry": "Au", "relative_intensity": null, "raman_active": false, "kinetic_energy": "Se 99%"}, {"frequency_cm-1": 154, "symmetry": "Ag", "relative_intensity": null, "raman_active": true, "kinetic_energy": "Se 62%, Ga 38%"}, {"frequency_cm-1": 154, "symmetry": "B1g", "relative_intensity": null, "raman_active": true, "kinetic_energy": "Se 68%, Ga 31%"}, {"frequency_cm-1": 170, "symmetry": "B3u (∥ a)", "relative_intensity": 0, "raman_active": false, "kinetic_energy": "Se 100%"}, {"frequency_cm-1": 172, "symmetry": "B2u (∥ b)", "relative_intensity": 3, "raman_active": false, "kinetic_energy": "Se 99%"}, {"frequency_cm-1": 200, "symmetry": "Ag", "relative_intensity": null, "raman_active": true, "kinetic_energy": "Se 82%, Ga 18%", "motion": "stretches Ga–Se"}, {"frequency_cm-1": 201, "symmetry": "B1g", "relative_intensity": null, "raman_active": true, "kinetic_energy": "Se 82%, Ga 18%", "motion": "stretches Ga–Se"}, {"frequency_cm-1": 204, "symmetry": "B3g", "relative_intensity": null, "raman_active": true, "kinetic_energy": "Ga 54%, Se 46%", "motion": "stretches Ga–Se"}, {"frequency_cm-1": 210, "symmetry": "B2g", "relative_intensity": null, "raman_active": true, "kinetic_energy": "Se 52%, Ga 48%", "motion": "stretches Ga–Se"}, {"frequency_cm-1": 211, "symmetry": "B3u (∥ a)", "relative_intensity": 100, "raman_active": false, "kinetic_energy": "Ga 64%, Se 36%", "motion": "stretches Ga–Se"}, {"frequency_cm-1": 213, "symmetry": "B2u (∥ b)", "relative_intensity": 20, "raman_active": false, "kinetic_energy": "Ga 60%, Se 40%", "motion": "stretches Ga–Se"}, {"frequency_cm-1": 215, "symmetry": "B1g", "relative_intensity": null, "raman_active": true, "kinetic_energy": "Se 73%, Ga 26%", "motion": "stretches Ga–Se"}, {"frequency_cm-1": 216, "symmetry": "Ag", "relative_intensity": null, "raman_active": true, "kinetic_energy": "Se 75%, Ga 25%", "motion": "stretches Ga–Se"}, {"frequency_cm-1": 246, "symmetry": "B1u (∥ c)", "relative_intensity": 54, "raman_active": false, "kinetic_energy": "Ga 55%, Se 45%", "motion": "stretches Ga–Se"}, {"frequency_cm-1": 248, "symmetry": "B3u (∥ a)", "relative_intensity": 62, "raman_active": false, "kinetic_energy": "Ga 61%, Se 38%", "motion": "stretches Ga–Se"}, {"frequency_cm-1": 252, "symmetry": "B2u (∥ b)", "relative_intensity": 40, "raman_active": false, "kinetic_energy": "Ga 59%, Se 40%", "motion": "stretches Ga–Se"}, {"frequency_cm-1": 266, "symmetry": "Au", "relative_intensity": null, "raman_active": false, "kinetic_energy": "Ga 55%, Se 45%", "motion": "stretches Ga–Se"}, {"frequency_cm-1": 289, "symmetry": "B1g", "relative_intensity": null, "raman_active": true, "kinetic_energy": "Ga 67%, Se 32%", "motion": "stretches Ga–Se"}, {"frequency_cm-1": 290, "symmetry": "Ag", "relative_intensity": null, "raman_active": true, "kinetic_energy": "Ga 62%, Se 38%", "motion": "stretches Ga–Se"}]}}, "ground_state": {"method": "r²SCAN+rVV10", "program": "dft", "energy_above_hull_meV_per_atom": 38, "magnetic_order": "none"}, "notes_on_the_results": {"notes": ["The second strongest line, at 37i cm⁻¹, is 91% as strong as the strongest, so a small error could make them change places. No line or strength counts as a value, since the structure is unstable.", "The Born charges, as means over directions and each element's atoms, are 2.68 for Ga, 5.00 for Sn and −2.59 for Se. A line's dipole needn't follow from the mean Born charges, since their principal values run from 2.10 to 3.81 for Ga, from 3.15 to 5.96 for Sn and from −3.73 to −1.63 for Se.", "An imaginary frequency means that in r²SCAN+rVV10 the crystal would distort along that vibration. Moving the atoms along the vibration at 48i cm⁻¹ would lower the space group to C2/c."]}, "run_times": {"this_property": ["r²SCAN+rVV10 finite-difference Γ-point phonons with their ground state (14 atoms, 48 k-points): 2.0 min on 16 vCPUs (Intel Xeon).", "r²SCAN DFPT permittivity and Born charges with their ground state (14 atoms, 48 k-points, 144-point k-mesh for the density and further k-points of its own for the field's response): 2.0 min on 16 vCPUs (AMD EPYC).", "Together these used 63 vCPU-minutes."]}}